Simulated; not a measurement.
{"formula": "In6Se3S2", "space_group": "R-3m", "property": "band gap", "method": {"name": "HSE06, without phonons or spin–orbit coupling, but for the values that name the coupling", "program": "dft", "known_error": "In our tests HSE06 closed several narrow gaps, of up to 0.3 eV, and an optical one of 0.75 eV. A zero can also be false where the real crystal has a lower symmetry."}, "notes": ["The calculation keeps the crystal's symmetry, so it could miss a gap that needs orbitals or charges to order, or atoms to pair."], "structure": {"cell": {"a": 3.988, "c": 60.219}, "sites": [["In", "6c", 0, 0, 0.093], ["In", "6c", 0, 0, 0.1841], ["In", "6c", 0, 0, 0.3625], ["Se", "3a", 0, 0, 0], ["Se", "6c", 0, 0, 0.2799], ["S", "6c", 0, 0, 0.4582]], "relaxed_in": "r²SCAN+rVV10", "starting_structure": "a calculated one from the Alexandria database"}, "values": {"band_gap_eV": 0.0, "band_gap_with_spin_orbit_eV": 0.0}, "ground_state": {"method": "r²SCAN+rVV10", "program": "dft", "energy_above_hull_meV_per_atom": 82, "band_gap_eV": 0.0, "magnetic_order": "none"}, "notes_on_the_results": {"notes": ["When HSE06 is made self-consistent with spin–orbit coupling, there is still no gap."]}, "run_times": {"this_property": ["HSE06 single point with band energies (11 atoms, 64 k-points, bands at 6 k-points): 82 s on 16 vCPUs (AMD EPYC).", "r²SCAN+SOC single point with band energies (11 atoms, 121 k-points, with a search for the band edges over many further k-points): 51 s on 16 vCPUs (AMD EPYC).", "HSE06+SOC single point with band energies (11 atoms, 64 k-points, bands at 4 k-points): 6.7 min on 32 vCPUs (AMD EPYC).", "r²SCAN single point, 2 runs (11 atoms): 7 s (49 k-points) and 15 s (361 k-points) on 4 vCPUs (AMD EPYC).", "r²SCAN single point with band energies (11 atoms, 200 k-points, bands at 104 k-points): 12 s on 16 vCPUs (AMD EPYC).", "Together these used 4.2 vCPU-hours."]}}